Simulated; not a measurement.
{"formula": "NaInTe2", "space_group": "I4/mcm", "property": "electronic permittivity and Born charges", "method": {"name": "HSE06 perturbation theory, with the ions held, on the structure from r²SCAN+rVV10", "program": "dft", "known_error": "In our tests of HSE06 on 19 crystals without moments, the electronic permittivity was typically 2% from the measured one, and at worst 35% too low."}, "notes": ["Those differ slightly, which adds to the error of any difference between the runs, and can by itself fail a check.", "The indices and the reflectance, at normal incidence, hold well below the gap and above the vibrations, and the polarisability is by Clausius and Mossotti's relation. A single permittivity is a mean over directions, and the single index and the reflectance follow from the mean electronic permittivity. The principal indices are listed lowest first, and the birefringence is their spread.", "Tensors have x along a and y in the plane of a and b, and a Born tensor is that of the atom at its site's listed position, with a row for each direction of the field.", "The structure's stability wasn't tested in HSE06.", "The values leave out spin–orbit coupling.", "The remaining notes are on the crystal's structure and ground state.", "Without spin–orbit coupling, a narrow gap in r²SCAN+rVV10 of a compound of Sb, Te, Hg or Tl can be too wide as well as too narrow."], "caution": "Some of these results are doubtful; see the notes after them.", "values": {"electronic_permittivity": 8.0, "refractive_index": 2.83, "principal_refractive_indices": [2.665, 2.665, 3.129], "birefringence": 0.464, "reflectance_below_the_gap": 0.228, "electronic_polarisability_Å3_per_formula_unit": 20.6, "electronic_permittivity_tensor": [[7.1, 0, 0], [0, 7.1, 0], [0, 0, 9.79]], "born_charges_e": [{"site": "Na", "mean": 1.47, "tensor": [[1.59, 0, 0], [0, 1.59, 0], [0, 0, 1.23]]}, {"site": "In", "mean": 2.96, "tensor": [[2.51, 0, 0], [0, 2.51, 0], [0, 0, 3.85]]}, {"site": "Te", "mean": -2.21, "tensor": [[-2.05, -0.3, 0], [-0.3, -2.05, 0], [0, 0, -2.54]]}]}, "structure": {"cell": {"a": 8.279, "c": 7.198}, "sites": [["Na", "4a", 0, 0, 0.25], ["In", "4b", 0, 0.5, 0.25], ["Te", "8h", 0.1855, 0.6855, 0]], "relaxed_in": "r²SCAN+rVV10", "starting_structure": "a measured one from the Crystallography Open Database"}, "ground_state": {"method": "r²SCAN+rVV10", "program": "dft", "energy_above_hull_meV_per_atom": 0, "magnetic_order": "none"}, "notes_on_the_results": {"notes": ["The field's first k-mesh was too coarse, so HSE06's response is from a finer one.", "Where the gap without exact exchange is narrow or closed, as it is here, HSE06's electronic permittivity can be far off.", "The remaining notes are on the crystal's structure and ground state.", "Only estimates put some other structures of this formula higher, so one may still be lower. They rest partly on a stored DFT result in the DFT code's r²SCAN, shifted by a fit to the scale of the DFT code's r²SCAN+rVV10, and partly on a structure that a learned potential relaxed, and DFT didn't."]}, "run_times": {"this_property": ["HSE06 single point (8 atoms, 32 k-points): 9 s on 16 vCPUs (AMD EPYC).", "HSE06 DFPT permittivity and Born charges with their ground state (8 atoms, 32 k-points): 4.0 min on 16 vCPUs (AMD EPYC).", "r²SCAN DFPT permittivity and Born charges with their ground state (8 atoms, 32 k-points): 1.9 min on 4 vCPUs (Intel Xeon).", "r²SCAN DFPT permittivity and Born charges with their ground state (8 atoms, 5×5×5 k-mesh, further k-points of its own for the field's response): 35 s on 16 vCPUs (AMD EPYC).", "HSE06 DFPT permittivity and Born charges with their ground state (8 atoms, 5×5×5 k-mesh, further k-points of its own for the field's response): 2.8 min on 32 vCPUs (Intel Xeon).", "Together these used 2.9 vCPU-hours."]}}